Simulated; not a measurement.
{"formula": "Sn3Te2I2", "space_group": "C2/m", "property": "relaxed structure and formation energy", "method": {"name": "r²SCAN+rVV10", "program": "our DFT code"}, "notes": ["A learned potential took the relaxation's first steps, and DFT finished it. No distortion of lower symmetry was looked for, except any that an order of spins or orbitals brings, so the crystal may be unstable against one.", "The values with spin–orbit coupling rest on a further run, with no atom moved. All the others leave it out. In our tests on six compounds, our DFT code and VASP differed by 0.01 eV per atom on average in the coupling's effect on the formation energy.", "The hull is built from a list of measured and predicted phases of these elements, in the same method. Most of those were relaxed by a learned potential and then loosely by DFT, which in a few left the potential's cell as it was.", "A label such as Sn1 counts that element's sites, in the structure's order.", "Our list of phases has no other structure of this formula, so none was compared.", "Without spin–orbit coupling, a narrow gap in r²SCAN+rVV10 of a compound of Sb, Te, Hg or Tl can be too wide as well as too narrow.", "With spin–orbit coupling a gap in r²SCAN+rVV10 is usually too narrow, so it needn't be nearer the real one than the gap without."], "values": {"formation_energy_eV_per_atom": -0.36, "energy_above_hull_meV_per_atom": 26, "cohesive_energy_eV_per_atom": 2.98, "band_gap_eV": 0.78, "gap_is_direct": true, "least_direct_gap_eV": 0.78, "density_g_per_cm3": 5.61, "volume_Å3_per_atom": 36.56, "magnetic_order": "none", "formation_energy_with_spin_orbit_eV_per_atom": -0.344, "band_gap_with_spin_orbit_eV": 0.59, "least_direct_gap_with_spin_orbit_eV": 0.59, "dimensions_of_bonding": 3, "is_polar": false, "nearest_neighbours_Å": {"Sn–Te": 2.99, "Sn–I": 3.14}, "neighbours": {"Sn1": "2 I at 3.14 Å and 4 Te at 3.17 Å [SnI₂Te₄ octahedron]", "Sn2": "3 Te (1 at 2.99 and 2 at 3.13 Å) and 3 I (2 at 3.28 and 1 at 3.50 Å) [SnTe₃I₃ octahedron, angles 85 to 94°]", "Te": "5 Sn (1 at 2.99, 2 at 3.13 and 2 at 3.17 Å)", "I": "4 Sn (1 at 3.14, 2 at 3.28 and 1 at 3.50 Å)"}, "lowest_mixture_of_other_formulas": [{"formula": "SnTe", "space_group": "Fm-3m", "share_of_atoms": 0.571, "formation_energy_eV_per_atom": -0.283, "structure_is_from": "the Materials Project"}, {"formula": "SnI2", "space_group": "P3m1", "share_of_atoms": 0.429, "formation_energy_eV_per_atom": -0.523, "structure_is_by_analogy": true}], "energy_above_that_mixture_meV_per_atom": 26}, "structure": {"cell": {"a": 14.825, "b": 4.482, "c": 7.79, "beta": 98.56}, "sites": [["Sn", "2a", 0, 0, 0], ["Sn", "4i", 0.2561, 0, 0.7747], ["Te", "4i", 0.3728, 0, 0.1226], ["I", "4i", 0.1137, 0, 0.3736]], "relaxed_in": "r²SCAN+rVV10", "before_relaxation": {"source": "a calculated one from the Alexandria database", "space_group": "C2/m", "cell": {"a": 15.014, "b": 4.553, "c": 8.102, "beta": 99.97}, "sites": [["Sn", "2a", 0, 0, 0], ["Sn", "4i", 0.2524, 0, 0.7788], ["Te", "4i", 0.3738, 0, 0.1161], ["I", "4i", 0.1209, 0, 0.3638]]}}, "notes_on_the_results": {"notes": ["Through its 4 Te and 2 I, Sn1 shares edges with 8 Sn, and corners with 6 Sn (Sn–Te/I–Sn 175 to 177°). Through its 3 Te and 3 I, Sn2 shares edges with 9 Sn, and corners with 3 Sn (Sn–Te/I–Sn 175 to 177°).", "The formation energy is relative to grey Sn, trigonal Te and solid I₂.", "No moments survive from a start with parallel spins.", "The band gap is direct, at a point near k = (0.92, 0, 0.13). Here k is in the reciprocal axes of the conventional cell."], "on_the_method": {"known_error": "On compounds with a large volume per atom in our tests, it missed measured formation enthalpies by 0.06 eV per atom and volumes by 1.7% on average. Its competing phases and elements may have used any of our builds. Put on one zero, their energies agreed within 0.13 meV per atom in nine of ten, but about one magnetic run in fifty ended in another state."}}, "run_times": {"relaxation_and_ground_state": ["The learned potential PET-MAD, first guess at the structure, which DFT may not use (7 atoms): 11 s on 4 vCPUs (Intel Xeon).", "Our DFT code, r²SCAN+rVV10 single point, 2 runs (7 atoms): 11 s (60 k-points) and 17 s (36 k-points, spin-polarised) on 4 vCPUs (Intel Xeon).", "Our DFT code, r²SCAN+rVV10 relaxation, 2 runs (7 atoms): 14 s (160 k-points, 6 steps) and 17 s (80 k-points, 8 steps) on 16 vCPUs (Intel Xeon).", "Our DFT code, r²SCAN+rVV10 single point with band energies (7 atoms, 96 k-points, bands at 141 k-points): 18 s on 16 vCPUs (Intel Xeon).", "Our DFT code, r²SCAN+rVV10 single point with band energies, 4 runs (7 atoms, 96 k-points): from 17 s (bands at 11 k-points) to 24 s (bands at 43 k-points) on 4 vCPUs (Intel Xeon), summing to 80 s.", "Our DFT code, r²SCAN+rVV10+SOC single point with band energies, 2 runs (7 atoms, 60 k-points): 13 s (with a search for the band edges over many further k-points) and 16 s (bands at 12 k-points) on 16 vCPUs (Intel Xeon).", "Together these used 29 vCPU-minutes."]}}